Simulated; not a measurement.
{"formula": "Mn2WGe", "space_group": "Pmmm", "property": "magnetic ground state among collinear orders", "method": {"name": "r²SCAN", "program": "dft", "known_error": "On metals of V to Ni other than oxides and halides in our tests, it told rightly whether a magnet has a net moment or is an antiferromagnet in 82 of 96, made strong magnets' net moments 14% too large on average, and gave moments to 13 of 22 that have no magnetic order. Its competing phases and elements may have used any of our builds. Put on one zero, their energies agreed within 0.13 meV per atom in nine of ten, but about one magnetic run in fifty ended in another state."}, "notes": ["The moments are spins alone, and a site's is that within a sphere whose radius is about 0.4 of its atom's shortest bond.", "The values with spin–orbit coupling rest on a further run, with no atom moved and the spins started along c. All the others leave it out.", "Plain r²SCAN's moments in the antiferromagnetic metals that we tested were about right where the measured ones are large, but 1 to 2 μB too high where those are about 2 μB or less. Plain r²SCAN also gives moments, small or large, to many metals that have no magnetic order."], "caution": "Some of these results are doubtful; see the notes after them.", "values": {"magnetic_order": "antiferromagnetic", "kind_of_order_is_decided_in_this_method": true, "net_moment_μB_per_formula_unit": 0.0, "site_moments_μB": {"Mn": [2.96, -2.96]}, "with_spin_orbit": {"sizes_of_spin_moments_μB": {"Mn": 2.95}}, "without_it_on_the_same_k_points": {"sizes_of_spin_moments_μB": {"Mn": 2.96}}, "list_of_orders": [{"order": "parallel spins on Mn with W opposed", "energy_meV_per_magnetic_atom": 0}, {"order": "the ground state's order (spins opposed in none of the Mn–Mn pairs at 2.65 Å, all at 2.70 Å and half at 3.25 Å)", "energy_meV_per_magnetic_atom": 2.3}, {"order": "spins opposed in none of the Mn–Mn pairs at 2.65 Å, none at 2.70 Å and all at 3.25 Å", "energy_meV_per_magnetic_atom": 35}, {"order": "spins opposed in all of the Mn–Mn pairs at 2.65 Å, all at 2.70 Å and half at 3.25 Å", "energy_meV_per_magnetic_atom": 35}]}, "structure": {"cell": {"a": 3.1, "b": 3.318, "c": 5.418}, "sites": [["Mn", "2q", 0, 0, 0.2558], ["W", "1f", 0.5, 0.5, 0], ["Ge", "1h", 0.5, 0.5, 0.5]], "relaxed_in": "r²SCAN", "starting_structure": "a calculated one from the Alexandria database"}, "ground_state": {"method": "r²SCAN", "program": "dft", "energy_above_hull_meV_per_atom": 199}, "notes_on_the_results": {"notes": ["By their coarse meshes of k-points, the list's energies can be several meV off.", "The crystal's relaxation began in space group P4/mmm with 4 atoms in the primitive cell, and didn't keep that symmetry.", "Spins are opposed in all of the Mn–Mn pairs at 2.65 Å and in none at 2.77 Å. The spins form (101) layers 1.4 Å apart, two up and two down.", "This is the lowest state found from 14 collinear starts. The list's distances and energies, per Mn, are from rougher runs with fewer k-points, on the structure relaxed from parallel spins. With the two compared states relaxed and with the full k-points, this state lies 26 meV per Mn below the state whose large Mn spins are parallel. The list leaves out further states, from +81 up.", "This order ends lower than in the list, after a relaxation that strains the crystal by up to 4.7% and shifts atoms by up to 0.04 Å."]}}